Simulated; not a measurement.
{"formula": "CaCeGeO5", "space_group": "C2/c", "property": "vacancy", "of": {"defect": "O vacancy", "charge": 0}, "method": {"name": "r²SCAN supercell, relaxed in a fixed cell", "program": "dft", "known_error": "In 25 pure metals the vacancy's energy was 0.3 eV from the measured one on average and up to 1.1 eV off, and O's in twelve oxides 0.8 eV and up to 1.9; no alloy or metallic compound was checked, and of magnetic compounds only two oxides, whose O vacancies were 0.3 and 0.9 eV too high."}, "notes": ["Only the neutral defect was calculated, though in a crystal with a gap a charged one may cost less.", "An element's sites are numbered in the order in which the structure lists them.", "The remaining notes are on the crystal's structure and ground state.", "The gap in r²SCAN is typically 20 to 30% too narrow, by our tests."], "structure": {"cell": {"a": 6.909, "b": 9.438, "c": 7.694, "beta": 110.45}, "sites": [["Ca", "4e", 0, 0.3422, 0.25], ["Ce", "4a", 0, 0, 0], ["Ge", "4e", 0, 0.6785, 0.25], ["O", "4e", 0, 0.0999, 0.25], ["O", "8f", 0.1324, 0.2104, 0.6453], ["O", "8f", 0.1595, 0.4391, 0.9165]], "relaxed_in": "r²SCAN", "starting_structure": "a calculated one from the Alexandria database"}, "values": {"formation_energy_with_its_atom_put_in_its_element_eV": null, "element_as": null, "change_of_net_moment_muB": null}, "ground_state": {"method": "r²SCAN", "program": "dft", "energy_above_hull_meV_per_atom": 103, "magnetic_order": "none"}, "notes_on_the_results": {"notes": ["Its energy isn't settled. Of the 45 atoms over 5.0 Å away, it moves 3 by more than the 0.5 Å that is allowed. The largest such move is Ca's 0.53 Å, so the supercell may be too small for it, or the crystal unstable. The crystal itself has a lower form, into which the defect lets it relax. With the atom put back, the supercell of 80 atoms relaxes to 14 meV per atom under the crystal, or 1.09 eV in all. There Ca has moved furthest, by 0.51 Å, and to within 0.1 Å the space group is P-1. In a supercell of 80 atoms that repeats every 10.6 Å, the calculation gave 3.82 eV for the vacancy on O3, against O₂ molecules. The vacancy is set against the supercell relaxed without it, which lies 1.09 eV under the undistorted crystal. A lone vacancy's energy in this crystal may be very different, so nothing here counts as a value. A learned potential (PET-OMat) finds the crystal itself ready to distort, as DFT does, so DFT started from the undistorted crystal. Other minima weren't looked for, and one may be lower."]}, "run_times": {"this_property": ["The learned potential PET-OMat, relaxations of a supercell with a vacancy (79 atoms, 3 defect positions): 2.4 min on 16 vCPUs (Intel Xeon).", "r²SCAN relaxation in a fixed cell, 5 runs (8 k-points): from 50 s (79 atoms, 8 steps) to 3.5 min (79 atoms, spin-polarised, 8 steps) on 16 vCPUs, summing to 7.8 min.", "r²SCAN single point, 9 runs: from 38 s (79 atoms, 8 k-points, spin-polarised) to 1.9 min (80 atoms, 18 k-points) on 16 vCPUs, summing to 9.1 min.", "r²SCAN single point, 2 runs (16 atoms): 22 s (40 k-points) and 35 s (90 k-points) on 4 vCPUs (Intel Xeon).", "Together these used 5.2 vCPU-hours.", "Its runs, timed or not, include those on the perfect crystal, but not any shared ones behind its element's energy."]}}